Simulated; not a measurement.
{"formula": "SrGaAl", "space_group": "P-6m2", "property": "surface energy and work function", "of": {"face": "(0 0 0 1)", "terminations": ["Sr, with GaAl at 2.42 Å beneath it as cut", "GaAl, with Sr at 2.42 Å beneath it as cut"]}, "method": {"name": "r²SCAN on a slab", "program": "dft", "known_error": "In our r²SCAN tests, work functions were 0.2 eV too low on average and up to 0.7 (37 faces of 16 crystals), and five elements' mean surface energies within 21% of measurement; compounds' are untested."}, "notes": ["The surface stress is rough: in our test on one face of a metal, it went from 0.8 to 1.9 N/m with the mesh and the thickness.", "The cut breaks 18.1 Sr–Al (3.50 Å) and 18.1 Sr–Ga (3.50 Å) bonds per nm², for the two new faces together.", "The slab's two sides differ, so its energy and stress are their means, and any pair of numbers is in the order of the terminations.", "The slab is bare and stoichiometric. A learned potential (PET-OMat) chose its cut and starting positions, from which r²SCAN relaxed it, with its middle held. A reconstruction may have been missed, and no other thickness was tried."], "values": {"mean_surface_energy_J_per_m2": 1.01, "work_function_eV": [3.01, 4.6], "mean_tensile_surface_stress_averaged_over_directions_N_per_m": -0.6, "outer_atoms_move_out_from_slab_middle_A": [{"Sr": -0.28}, {"Ga": -0.21, "Al": -0.04}]}, "structure": {"cell": {"a": 4.379, "c": 4.838}, "sites": [["Sr", "1a", 0, 0, 0], ["Ga", "1d", "1/3", "2/3", 0.5], ["Al", "1f", "2/3", "1/3", 0.5]], "relaxed_in": "r²SCAN", "starting_structure": "a calculated one from the Materials Project", "slab": {"atoms": 9, "thickness_A": 14.5, "surface_cell": {"a": 4.38, "b": 4.38, "gamma": 120.0}}}, "ground_state": {"method": "r²SCAN", "program": "dft", "energy_above_hull_meV_per_atom": 0, "magnetic_order": "none"}, "notes_on_the_results": {"notes": ["Another cut of this face gives 0.96 J/m²."]}, "run_times": {"this_property": ["The learned potential PET-OMat, first guess at the structure, which DFT may not use (3 atoms): 9 s on 4 vCPUs (AMD EPYC).", "The learned potential PET-OMat, screening and relaxations of candidate slabs, 3 runs (at most 112 atoms): from 31 s (1 face) to 2.2 min (12 faces) on 16 vCPUs (AMD EPYC), summing to 3.3 min.", "r²SCAN relaxation in a fixed cell, 5 runs (cell with vacuum): from 12 s (9 atoms, 81 k-points, 5 steps) to 1.8 min (24 atoms, 36 k-points, 8 steps) on 16 vCPUs (Intel Xeon), summing to 4.1 min.", "r²SCAN single point, 5 runs: from 9 s (3 atoms, 2,366 k-points) to 77 s (3 atoms, 3,718 k-points) on 4 vCPUs (AMD EPYC), summing to 3.5 min.", "r²SCAN single point, 5 runs: from 8 s (6 atoms, 1,456 k-points) to 74 s (24 atoms, 78 k-points, cell with vacuum) on 16 vCPUs, summing to 3.7 min.", "Together these used 3.2 vCPU-hours.", "These runs were for 5 cuts of its faces together."]}}